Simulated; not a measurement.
{"formula": "Cu5Al", "space_group": "Amm2", "property": "plasma frequency and Fermi velocity", "method": {"name": "r²SCAN", "program": "The DFT code and BoltzTraP2 26.3.1", "known_error": "In our tests on 28 metals, its plasma frequencies missed the measured ones by 13% in the median and were mostly too high, most of all in the magnets Fe and FeSn, at 1.7 and 2.6 times the measured."}, "notes": ["BoltzTraP2 interpolated the bands from 465 irreducible k-points. The sums over the Fermi surface are at 300 K, without spin–orbit coupling. The plasma frequency is Drude's, unscreened. All electrons are taken to have one mean free path λ, which isn't calculated. Correlations that make electrons heavier are left out."], "structure": {"cell": {"a": 4.155, "b": 2.641, "c": 13.023}, "sites": [["Cu", "2a", 0, 0, 0], ["Cu", "2a", 0, 0, 0.3306], ["Cu", "2a", 0, 0, 0.6649], ["Cu", "2b", 0.5, 0, 0.2135], ["Cu", "2b", 0.5, 0, 0.5488], ["Al", "2b", 0.5, 0, 0.881]], "relaxed_in": "r²SCAN", "starting_structure": "a calculated one from the Alexandria database"}, "values": {"plasma_frequency_eV": 6.75, "rms_fermi_velocity_1e5_m_per_s": 8.97, "resistivity_times_mean_free_path_1e-16_ohm_m2": 10.4, "lowest_plasma_frequency_eV": 5.76, "highest_plasma_frequency_eV": 7.8, "resistivity_times_mean_free_path_along_best_axis_1e-16_ohm_m2": 7.84, "resistivity_times_mean_free_path_along_worst_axis_1e-16_ohm_m2": 13.0}, "ground_state": {"method": "r²SCAN", "program": "dft", "energy_above_hull_meV_per_atom": 37, "magnetic_order": "none"}, "notes_on_the_results": {"notes": ["The plasma frequency is 7.80 eV along a, 6.53 along c and 5.76 along b, with a root mean square of 6.75. On their own k-mesh, these sums have 0.26 states per eV and atom at the Fermi level.", "The resistivity times λ is 7.84 × 10⁻¹⁶ Ω m² along a, 11.9 along c and 13.0 along b, with a harmonic mean of 10.4.", "The remaining notes are on the crystal's structure and ground state.", "The crystal lies 37 meV per atom above another structure of this formula, one from Alexandria in space group P-62m."]}, "run_times": {"this_property": ["r²SCAN single point with band energies, 2 runs (6 atoms, 630 k-points): 35 s (bands at 320 k-points) and 49 s (bands at 190 k-points) on 4 vCPUs (Intel Xeon).", "r²SCAN single point with band energies (6 atoms, 630 k-points, bands at 465 k-points): 19 s on 16 vCPUs (Intel Xeon).", "BoltzTraP2, band interpolation and Boltzmann transport, 2 runs (6 atoms, 4 bands): 7 s (190 irreducible k-points) and 7 s (465 irreducible k-points) on 4 vCPUs (AMD EPYC).", "Together these used 12 vCPU-minutes."]}}